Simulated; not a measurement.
{"formula": "Ca6Sn2NCl", "space_group": "Fm-3m", "property": "relaxed structure and formation energy", "method": {"name": "r²SCAN+rVV10", "program": "dft"}, "notes": ["A learned potential took the relaxation's first steps, and DFT finished it. No distortion of lower symmetry was looked for, except any that an order of spins or orbitals brings, so the crystal may be unstable against one.", "The values with spin–orbit coupling rest on a further run, with no atom moved. All the others leave it out.", "The hull is built from a list of measured and predicted phases of these elements, in the same method. Most of those were relaxed by a learned potential and then loosely by DFT, which in a few left the potential's cell as it was.", "Our list of phases has no other structure of this formula, so none was compared.", "Its two gaps alone don't show whether spin–orbit coupling has inverted the bands.", "With spin–orbit coupling a gap in r²SCAN+rVV10 is usually too narrow, unless the bands are inverted, so it needn't be nearer the real one than the gap without."], "caution": "Some of these results are doubtful; see the notes after them.", "structure": {"cell": {"a": 10.089}, "sites": [["Ca", "24e", 0.2319, 0, 0], ["Sn", "8c", 0.25, 0.25, 0.25], ["N", "4a", 0, 0, 0], ["Cl", "4b", 0.5, 0.5, 0.5]], "relaxed_in": "r²SCAN+rVV10", "before_relaxation": {"source": "a calculated one from the Alexandria database", "space_group": "Fm-3m", "cell": {"a": 10.191}, "sites": [["Ca", "24e", 0.2317, 0, 0], ["Sn", "8c", 0.25, 0.25, 0.25], ["N", "4a", 0, 0, 0], ["Cl", "4b", 0.5, 0.5, 0.5]]}}, "values": {"formation_energy_eV_per_atom": -1.219, "energy_above_hull_meV_per_atom": 7, "cohesive_energy_eV_per_atom": 3.85, "band_gap_eV": 0.29, "gap_is_direct": true, "least_direct_gap_eV": 0.29, "density_g_per_cm3": 3.41, "volume_Å3_per_atom": 25.68, "magnetic_order": "none", "formation_energy_with_spin_orbit_eV_per_atom": -1.218, "band_gap_with_spin_orbit_eV": 0.18, "least_direct_gap_with_spin_orbit_eV": 0.18, "dimensions_of_bonding": 3, "is_polar": false, "nearest_neighbours_Å": {"Ca–N": 2.34, "Ca–Cl": 2.7, "Ca–Sn": 3.57}, "neighbours": {"Ca": "1 N at 2.34 Å, 1 Cl at 2.70 Å (N–Ca–Cl 180°), 4 Ca at 3.31 Å and 4 Sn at 3.57 Å", "Sn": "12 Ca at 3.57 Å [cuboctahedron]", "N": "6 Ca at 2.34 Å [NCa₆ octahedron]", "Cl": "6 Ca at 2.70 Å [ClCa₆ octahedron]"}, "lowest_mixture_of_other_formulas": [{"formula": "Ca2Sn", "space_group": "Pnma", "share_of_atoms": 0.6, "formation_energy_eV_per_atom": -0.78, "structure_is_from": "the Materials Project"}, {"formula": "Ca2NCl", "space_group": "R-3m", "share_of_atoms": 0.4, "formation_energy_eV_per_atom": -1.895, "structure_is_from": "the Materials Project"}], "energy_above_that_mixture_meV_per_atom": 7}, "notes_on_the_results": {"notes": ["With a gap as narrow as this crystal's, r²SCAN+rVV10 can put the wrong valley lowest, as it does in Ge.", "The formation energy is relative to fcc Ca, grey Sn, N₂ molecules and Cl₂ molecules.", "No moments survive from a start with parallel spins.", "The band gap is direct, at Γ.", "In r²SCAN+rVV10, a gap as narrow as this crystal's is often half the real one, or less."], "on_the_method": {"known_error": "On compounds with a large volume per atom in our tests, it missed measured formation enthalpies by 0.06 eV per atom and volumes by 1.7% on average. Its competing phases and elements may have used any of our builds. Put on one zero, their energies agreed within 0.13 meV per atom in nine of ten, but about one magnetic run in fifty ended in another state."}}, "run_times": {"relaxation_and_ground_state": ["The learned potential PET-MAD, first guess at the structure, which DFT may not use (10 atoms): 14 s on 4 vCPUs (Intel Xeon).", "r²SCAN+rVV10 single point, 5 runs (10 atoms): from 10 s (4×4×4 k-mesh, light settings) to 19 s (4×4×4 k-mesh, spin-polarised, light settings) on 4 vCPUs (Intel Xeon), summing to 72 s.", "r²SCAN+rVV10 relaxation (10 atoms, 4×4×4 k-mesh, 5 steps): 17 s on 4 vCPUs (Intel Xeon).", "r²SCAN+rVV10 single point with band energies, 3 runs (10 atoms, 5×5×5 k-mesh): from 10 s (bands at 2 k-points) to 23 s (bands at 32 k-points) on 4 vCPUs (Intel Xeon), summing to 46 s.", "r²SCAN+rVV10+SOC single point with band energies, 2 runs (10 atoms, 4×4×4 k-mesh): 11 s (with a search for the band edges over many further k-points) and 14 s (bands at 6 k-points) on 16 vCPUs (Intel Xeon).", "Together these used 17 vCPU-minutes."]}}